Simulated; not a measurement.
{"formula": "Ba3Nb2O2(PO4)4", "space_group": "P-1", "property": "point defect", "of": {"defect": "interstitial O"}, "method": {"name": "HSE06 supercell at one k-point, with the atoms held where r²SCAN left them after a search in PBEsol, and corrected for its size", "program": "VASP 6.6.1, with our DFT code for the band gap and the permittivities, and pydefect 0.10.1 for the correction", "known_error": "This sort of defect wasn't checked systematically, but donors' levels deeper than 0.1 eV were 0.3 eV from measured ones on average, and anion vacancies' 0.5 eV."}, "notes": ["Charges from +4 to −2 were calculated, in a supercell of 81 atoms whose images lie 11.1 Å apart. There, at one mean-value k-point, away from Γ, VASP relaxed 24 defect structures with PBEsol, and then, with r²SCAN, the best at each charge that the defect held. A relaxation stops, often at its first step in the second functional, once it is predicted to gain under 4 meV more in the first or 8 meV in the second, and that gain is counted. One that runs out of steps may have up to 50 meV left. The size correction (after Kumagai and Oba) uses a static permittivity of 8.2 to 12.4 by axis.", "Each charge's spin was chosen at a k-point that splits degenerate levels, and in PBEsol unless another came close there, so a higher one may be the true one. Only its likeliest places were calculated, so a lower one may have been missed. Only the nearest neighbours are listed, so longer bonds may be left out.", "The remaining notes are on the crystal's structure and ground state.", "In a wide-gap oxide of Ti, V, Nb, Ta, Mo or W, the gap in r²SCAN is typically 0 to 15% below the measured edge of absorption, by our tests."], "caution": "Some of these results are doubtful; see the notes after them.", "values": {"host_band_gap_eV": 4.89, "stable_charges": [3, 2, 1, 0, -2], "transition_levels": [{"charges": "+3/+2", "above_valence_band_eV": 0.43, "below_conduction_band_eV": 4.46}, {"charges": "+2/+1", "above_valence_band_eV": 0.46, "below_conduction_band_eV": 4.43}, {"charges": "+1/0", "above_valence_band_eV": 1.27, "below_conduction_band_eV": 3.63}, {"charges": "0/-2", "above_valence_band_eV": 3.2, "below_conduction_band_eV": 1.7}]}, "structure": {"cell": {"a": 4.943, "b": 8.986, "c": 9.564, "alpha": 87.42, "beta": 79.97, "gamma": 78.92}, "sites": [["Ba", "1a", 0, 0, 0], ["Ba", "2i", 0.5056, 0.7706, 0.4067], ["Nb", "2i", 0.2339, 0.6162, 0.7714], ["P", "2i", 0.2034, 0.6306, 0.1396], ["P", "2i", 0.3188, 0.1232, 0.2793], ["O", "2i", 0.034, 0.7525, 0.2406], ["O", "2i", 0.0462, 0.1871, 0.2169], ["O", "2i", 0.0652, 0.4902, 0.1396], ["O", "2i", 0.249, 0.0676, 0.4304], ["O", "2i", 0.232, 0.5691, 0.5956], ["O", "2i", 0.2558, 0.6919, 0.9878], ["O", "2i", 0.4677, 0.2608, 0.2865], ["O", "2i", 0.4881, 0.5718, 0.1913], ["O", "2i", 0.4935, 0.0011, 0.1797]], "relaxed_in": "r²SCAN", "starting_structure": "a measured one from the Crystallography Open Database"}, "ground_state": {"method": "r²SCAN", "program": "our DFT code", "energy_above_hull_meV_per_atom": 0, "magnetic_order": "none"}, "notes_on_the_results": {"notes": ["VASP then ran HSE06 on seven of the defect's structures and on the perfect cell, with the atoms held. Those are the states that were stable in r²SCAN or might become so, and the hybrid hasn't tested any other charge. The valence-band top is the perfect cell's highest level, moved by r²SCAN's step from its k-point to the true top, and the gap of 4.9 eV is HSE06's by our DFT code.", "As the Fermi level rises through the gap, the defect's charge goes from +3 to +2, then +1, then 0, then −2. (+3/+2) lies 0.43 eV above the valence-band top and 4.46 eV below the conduction-band bottom. (+2/+1) lies 0.46 eV above the valence-band top and 4.43 eV below the conduction-band bottom. (+1/0) lies 1.27 eV above the valence-band top and 3.63 eV below the conduction-band bottom. (0/−2) lies 3.20 eV above the valence-band top and 1.70 eV below the conduction-band bottom. It takes more than one electron at once (negative U), and there the charge −1 lies 1.34 eV higher.", "Counting from the valence-band top, the study from r²SCAN's energies, in the same gap, has (+3/+1) at 0.45 eV; (+1/0) at 1.25 eV; (0/−2) at 3.11 eV.", "At a charge of −2, it has 1 P at 1.50 Å, and one P atom has moved 1.0 Å towards it. At a charge of 0, it has 1 O at 1.48 Å. At a charge of +1, with one unpaired electron and 92% of the atoms' spin on two O, it has 1 O at 1.32 Å. At a charge of +2, it has 2 O at 1.40 to 1.50 Å. At a charge of +3, with one unpaired electron and 78% of the atoms' spin on two O, it has 2 O at 1.32 to 1.41 Å, and one O atom has moved 0.8 Å towards it.", "At a charge of 0, HSE06 leaves a force of 1.5 eV/Å, net of any in the perfect cell, on an atom, so that state might gain up to some tenths of an eV by relaxing.", "The charge +2 is stable by only 0.02 eV, which is within this method's error, so it may not be stable at all. In the study in r²SCAN, the last hole at a charge of +3 and +2 is bound hardly more deeply, if at all, than one that traps itself in the perfect crystal, which gains 1.08 eV with its self-interaction avoided. So it may belong or pass to the host, and those charges may not be stable. In such a compound of Nb, HSE06's gap may be too wide as well as too narrow, and the levels' depths err with it."]}, "run_times": {"this_property": ["Our DFT code, r²SCAN single point (27 atoms, 24 k-points): 17 s on 4 vCPUs (AMD EPYC).", "Our DFT code, HSE06 single point with band energies (27 atoms, 16 k-points, bands at 1 k-point): 2.6 min on 16 vCPUs (AMD EPYC).", "Our DFT code, r²SCAN single point with band energies (27 atoms, 54 k-points, bands at 4 k-points): 11 s on 16 vCPUs (AMD EPYC).", "Our DFT code, r²SCAN DFPT Γ-point phonons, permittivity and Born charges with their ground state (27 atoms, 24 k-points, further k-points of its own for the field's response): 68 s on 16 vCPUs (AMD EPYC).", "pydefect, finite-size charge corrections, 32 runs: 2 to 4 s each on 4 vCPUs (AMD EPYC), summing to 77 s.", "Its runs, timed or not, include those on the perfect crystal, and the semilocal search for the defect's structures."]}}